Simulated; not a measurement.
{"formula": "Ba3CaRe2O9", "space_group": "P-3m1", "property": "relaxed structure and formation energy", "method": {"name": "r²SCAN", "program": "dft", "known_error": "On oxides and halides in our tests, it missed measured formation enthalpies by 0.07 eV per atom and volumes by 1% on average. Its competing phases and elements may have used any of our builds. Put on one zero, their energies agreed within 0.13 meV per atom in nine of ten, but about one magnetic run in fifty ended in another state."}, "notes": ["A learned potential took the relaxation's first steps, and DFT finished it. No distortion of lower symmetry was looked for, except any that an order of spins or orbitals brings, so the crystal may be unstable against one.", "The values with spin–orbit coupling rest on a further run, with no atom moved and the spins started along c. All the others leave it out.", "The hull is built from a list of measured and predicted phases of these elements, in the same method. Most of those were relaxed by a learned potential and then loosely by DFT, which in a few left the potential's cell as it was.", "In our tests the cohesive energies of 22 transition metals missed by 0.4 eV per atom on average, and a compound carries its elements' errors in proportion.", "A label such as Ba1 counts that element's sites, in the structure's order.", "The formation energy is relative to bcc Ba, fcc Ca, hcp Re and O₂ molecules.", "Without a U, r²SCAN can turn an insulating oxide or halide with moments into a metal.", "The magnetic orders were compared without spin–orbit coupling, which is strong on Re, and can change which is lowest.", "r²SCAN can give a metal moments that are too large, or that the real one lacks, and can choose the wrong order."], "caution": "Some of these results are doubtful; see the notes after them.", "structure": {"cell": {"a": 5.834, "c": 7.172}, "sites": [["Ba", "1a", 0, 0, 0], ["Ba", "2d", "1/3", "2/3", 0.3397], ["Ca", "1b", 0, 0, 0.5], ["Re", "2d", "1/3", "2/3", 0.8436], ["O", "3e", 0.5, 0, 0], ["O", "6i", 0.179, 0.821, 0.6886]], "relaxed_in": "r²SCAN", "before_relaxation": {"source": "a calculated one, made by putting other elements into a structure from the Materials Project or the Crystallography Open Database and relaxing it with the learned potential PET-OMat", "space_group": "P-3m1", "cell": {"a": 5.89, "c": 7.241}, "sites": [["Ba", "1a", 0, 0, 0], ["Ba", "2d", "1/3", "2/3", 0.3429], ["Ca", "1b", 0, 0, 0.5], ["Re", "2d", "1/3", "2/3", 0.8473], ["O", "3e", 0.5, 0, 0], ["O", "6i", 0.1793, 0.8207, 0.6889]]}}, "values": {"formation_energy_eV_per_atom": -2.63, "energy_above_hull_meV_per_atom": 9, "cohesive_energy_eV_per_atom": 5.89, "band_gap_eV": 0.0, "states_at_fermi_level_per_eV_per_atom": 0.17, "unenhanced_sommerfeld_coefficient_mJ_per_K2_per_mol_of_atoms": 0.39, "density_g_per_cm3": 7.61, "volume_Å3_per_atom": 14.1, "magnetic_order": "antiferromagnetic", "kind_of_order_is_decided_in_this_method": true, "net_moment_μB_per_formula_unit": 0.0, "formation_energy_with_spin_orbit_eV_per_atom": -2.624, "band_gap_with_spin_orbit_eV": 0.0, "states_at_fermi_level_with_spin_orbit_per_eV_per_atom": 0.15, "dimensions_of_bonding": 3, "is_polar": false, "nearest_neighbours_Å": {"Re–O": 1.91, "Ca–O": 2.26, "Ba–O": 2.87}, "neighbours": {"Ba1": "12 O (6 at 2.87 and 6 at 2.92 Å) [BaO₁₂ cuboctahedron]", "Ba2": "12 O (6 at 2.93, 3 at 2.95 and 3 at 2.96 Å) [BaO₁₂ cuboctahedron]", "Ca": "6 O at 2.26 Å [CaO₆ octahedron]", "Re": "6 O (3 at 1.91 and 3 at 2.02 Å) [ReO₆ octahedron]", "O1": "2 Re at 2.02 Å (180° apart) and 4 Ba (2 at 2.92 and 2 at 2.96 Å)", "O2": "1 Re at 1.91 Å, 1 Ca at 2.26 Å and 4 Ba (1 at 2.87, 2 at 2.93 and 1 at 2.95 Å)"}, "shortest_distances_of_other_pairs_Å": {"Ba–Re": 3.55, "Ba–Ca": 3.56}, "lowest_mixture_of_other_formulas": [{"formula": "Ba2CaReO6", "space_group": "Fm-3m", "share_of_atoms": 0.667, "formation_energy_eV_per_atom": -2.78, "structure_is_from": "the Materials Project"}, {"formula": "BaReO3", "space_group": "C2/m", "share_of_atoms": 0.333, "formation_energy_eV_per_atom": -2.357, "structure_is_from": "our own calculations"}], "energy_above_that_mixture_meV_per_atom": 9}, "notes_on_the_results": {"notes": ["The states at the Fermi level are averaged over about 0.1 eV. Its bands overlap so little that this average may be what gives it most of them, so they and the Sommerfeld coefficient are only rough.", "Through its 12 O, Ba1 shares faces with 6 Ba, 2 Ca and 6 Re, and corners with 12 Ba. Through its 12 O, Ba2 shares faces with 6 Ba, 3 Ca and 5 Re, and corners with 12 Ba. Through its 6 O, Ca shares faces with 8 Ba, and corners with 6 Re. Through its 6 O, Re shares faces with 8 Ba, and corners with 3 Ca and 3 Re (Re–O–Re 180°).", "Another structure of this formula, one built by analogy with a form of Ba₃CaRu₂O₉, in space group Cmcm, lies 7 meV per atom above the crystal.", "In its magnetic order, a distortion strains the crystal by up to 1.4% and shifts atoms by up to 0.02 Å, which is averaged out in the structure that is given. Before that averaging, Re has 6 O at 1.88 to 2.04 Å.", "It has no gap, as the valence and conduction bands overlap, by at least 0.03 eV.", "With spin–orbit coupling it has no gap, as the valence and conduction bands overlap by at least 0.04 eV. Without it there is none, as they overlap by at least 0.03 eV. The two overlaps come from different k-points, so a change in them needn't all be the coupling's."]}, "run_times": {"relaxation_and_ground_state": ["The learned potential PET-MAD, first guess at the structure, which DFT may not use (15 atoms): 13 s on 4 vCPUs (AMD EPYC).", "r²SCAN single point, 5 runs (15 atoms): from 11 s to 31 s (both of those: 4×4×4 k-mesh, spin-polarised) on 4 vCPUs (Intel Xeon), summing to 95 s.", "r²SCAN single point, 11 runs: from 11 s (30 atoms, 72 k-points, spin-polarised, light settings) to 62 s (30 atoms, 224 k-points, spin-polarised) on 16 vCPUs (Intel Xeon), summing to 4.4 min.", "r²SCAN relaxation, 5 runs (spin-polarised): from 10 s (15 atoms, 243 k-points, 6 steps) to 53 s (30 atoms, 90 k-points, 8 steps) on 16 vCPUs, summing to 2.5 min.", "r²SCAN single point, 2 runs (15 atoms, 525 k-points, spin-polarised): 1.8 to 2.2 min each on 16 vCPUs (Intel Xeon).", "r²SCAN single point with band energies, 2 runs (30 atoms, 224 k-points, spin-polarised): 1.7 min (bands at 51 k-points) and 2.1 min (bands at 176 k-points) on 16 vCPUs (Intel Xeon).", "r²SCAN single point with density of states (30 atoms, 48 k-points, 384-point k-mesh for the density of states, spin-polarised): 1.9 min on 16 vCPUs (Intel Xeon).", "r²SCAN+SOC single point with density of states (30 atoms, 48 k-points, 384-point k-mesh for the density of states): 24 min on 16 vCPUs (Intel Xeon).", "r²SCAN+SOC single point with band energies (30 atoms, 48 k-points, bands at 12 k-points): 83 s on 16 vCPUs (Intel Xeon).", "Together these used 11 vCPU-hours."]}}